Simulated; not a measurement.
{"material": "amorphous SiO₂/largely crystalline HfO₂ with an oxide layer of 50% In and 50% U", "family": "dipole layers between amorphous silica and largely crystalline hafnia", "design": {"dopant": "U", "codopant": "In", "share": 50}, "added_cations_1e14_per_cm2": {"In": 3.63, "U": 3.63}, "method": "Learned potentials made this structure. NEP89 quenched the two films, and PET-MAD relaxed them, and then, with every mass set to 25 u, melted the middle of the stack at 5000 K, held it at 3200 K for 4.5 ps, cooled it to 1400 K in 9 ps and then to 100 K, and relaxed it. r²SCAN at 500 eV (PAW, Γ point, dipole correction) then relaxed it for up to 12 steps, towards 0.12 eV/Å. Atoms tagged 0 stayed where the potentials put them, and those tagged 2 moved as one body. The undoped stacks' and crystalline oxides' values were calculated beforehand in the DFT code, with the same PAW files. A threshold shift is the vacuum step of a blank, which is the same stack with a layer of HfO₂, less this stack's.", "check_against_measurements": "This method missed its check: for six elements, differences between mean shifts were 0.32 V off, where 0.25 was allowed and predicting no change gives 0.44. That supports a large change's direction, and not its size. The other quantities are unchecked. No measured shift was compared for In. No measured shift was compared for U.", "limits": "There is no silicon channel, gate metal or fixed charge, and the layer was put at the interface by hand. The potentials have no explicit long-range electrostatics. PET-MAD's energies favour large dipoles more than r²SCAN's do, so it probably exaggerates differences between layers. The slab's free faces can set its gap. The melt's height is fixed by an assumed volume for each oxide, which the added thickness mostly repeats.", "note": "This is one small glass. Its step scatters from glass to glass by 0.6 to 1.2 V, depending on the layer, so only the mean of many is a prediction. A state's shares are as the DFT code divides it among the atoms, and another division would give other shares.", "zero_of_the_shifts": "The blank only adds HfO₂ to HfO₂, which should shift nothing, yet its vacuum step lies 0.26 ± 0.05 V from that of the stack with no layer, for an unknown cause. So the zero of these shifts is unsure by about that much, and those from the blank were mostly more negative than the measured ones. This layer's mean shift is negative from the blank and positive from the stack with no layer, so the calculation doesn't show which way it moves a threshold.", "threshold_shift_of_all_cells_V": {"mean": -0.14, "standard_error": 0.062, "cells": 125, "mean_from_the_stack_with_no_layer": 0.115}, "r2SCAN": {"vacuum_step_hafnia_less_silica_eV": -1.415, "slab_gap_eV": 1.12, "highest_filled_state_shares": {"O": 0.94, "Si": 0.0, "Hf": 0.06, "In": 0.0, "U": 0.0}, "lowest_empty_state_shares": {"O": 0.1, "Si": 0.0, "Hf": 0.0, "In": 0.0, "U": 0.9}, "threshold_shift_V": -0.588, "largest_force_left_eV_per_angstrom": 0.106, "dopants": {"In": {"effective_coordination_number": 4.25, "oxygen_bond_angstrom": 2.087, "share_of_its_oxygens_on_Si": 0.71, "share_of_its_oxygens_on_Hf": 0.21}, "U": {"effective_coordination_number": 5.11, "oxygen_bond_angstrom": 2.045, "share_of_its_oxygens_on_Si": 0.19, "share_of_its_oxygens_on_Hf": 0.57}}, "Si_O_Si_bridges": 41, "oxygens_on_one_Si": 14, "O_O_bonds": 0}, "structure_from_the_learned_potentials": {"cell_angstrom": [10.5, 10.5, 31.0], "elements": "O O Si O Si Si Si O O O O Si O O O O O O O Si O Si O Si O Si Si O O Si O Si O O O O O Si O O Si O Si Si O O Si O O O O Si Si O O O Si O Si O O O O O O O O Si O Si Si O Hf O O Hf O Hf O O Hf O Hf O O O O O Hf Hf O O Hf O O O O Hf O O Hf O O O O O O O Hf Hf O O O O Hf O Hf O Hf Hf O O Hf Hf Hf O O Hf O O Hf O Hf O O O O Hf O Hf O O O O O O In O O In O U O O O O O O O O U In In U U O O O O O", "tags": "01110001101101101001010101101101101111000100010111111011000110001001110122111111122221211221121121211211112212212122222112221121222221112211212111111111111111111111111111", "positions_angstrom": [[1.367, 3.552, 9.514], [1.34, 5.333, 11.453], [7.601, 6.066, 10.869], [3.146, 5.76, 15.988], [2.68, 0.043, 7.719], [1.785, 3.06, 8.018], [7.221, 2.867, 6.403], [6.429, 9.636, 11.93], [7.472, 1.199, 13.899], [1.906, 1.447, 7.951], [1.133, 0.019, 12.063], [4.826, 9.4, 12.295], [5.672, 4.278, 9.106], [4.266, 0.383, 12.444], [7.718, 7.658, 10.935], [3.459, 10.0, 9.065], [5.028, 5.434, 14.195], [0.466, 3.497, 7.092], [2.461, 7.602, 9.044], [3.432, 5.439, 14.423], [6.526, 1.433, 6.001], [4.018, 9.11, 15.089], [8.234, 2.994, 7.755], [7.673, 9.254, 10.97], [9.153, 5.465, 7.025], [3.569, 6.844, 17.094], [1.106, 1.506, 12.708], [6.089, 9.77, 7.235], [10.331, 8.797, 16.771], [9.042, 1.058, 14.086], [8.081, 5.749, 9.343], [0.24, 9.327, 11.401], [1.777, 2.677, 11.856], [5.876, 3.805, 6.616], [2.704, 3.998, 14.181], [0.742, 7.909, 12.048], [6.08, 5.608, 11.18], [2.068, 3.98, 10.921], [10.291, 7.312, 8.338], [7.688, 7.738, 7.813], [4.943, 3.433, 7.926], [8.369, 4.861, 18.066], [8.811, 6.591, 8.146], [9.366, 3.856, 6.873], [3.839, 0.305, 6.571], [3.974, 8.512, 11.207], [5.399, 0.698, 6.968], [3.666, 4.284, 10.856], [0.088, 6.007, 13.679], [5.133, 2.267, 17.662], [9.58, 1.741, 15.492], [1.244, 6.462, 12.621], [8.989, 5.85, 13.585], [5.242, 8.067, 9.025], [8.556, 5.467, 12.061], [2.655, 6.472, 13.423], [3.756, 8.474, 9.597], [8.5, 3.417, 5.483], [6.584, 8.789, 8.403], [5.924, 3.0, 11.475], [1.316, 6.965, 21.77], [1.533, 9.385, 7.422], [3.312, 3.668, 7.716], [7.314, 9.8, 9.452], [10.023, 1.777, 12.988], [0.505, 9.265, 9.815], [5.182, 1.82, 8.158], [3.063, 2.561, 14.853], [0.087, 7.14, 19.571], [5.308, 4.243, 10.708], [1.046, 8.33, 8.601], [9.137, 9.704, 11.54], [8.375, 9.738, 23.983], [4.877, 0.673, 25.51], [1.361, 1.758, 21.773], [10.231, 8.379, 21.385], [1.396, 4.304, 21.876], [5.022, 5.598, 20.224], [5.135, 10.117, 18.098], [4.802, 9.509, 21.89], [8.448, 0.345, 19.669], [10.123, 5.606, 23.701], [1.371, 4.487, 23.987], [3.125, 0.35, 23.698], [3.124, 5.597, 23.692], [8.356, 9.5, 21.784], [10.125, 0.355, 23.69], [2.681, 9.251, 19.768], [3.004, 2.767, 21.381], [6.625, 7.073, 25.083], [1.373, 0.672, 25.511], [4.68, 4.182, 21.706], [1.36, 5.623, 20.304], [1.37, 3.114, 25.461], [6.555, 4.074, 19.987], [8.403, 4.264, 21.836], [4.87, 3.115, 25.465], [1.035, 8.846, 18.472], [3.123, 3.071, 23.505], [4.789, 8.607, 13.735], [6.516, 2.591, 21.357], [8.372, 5.926, 25.517], [4.641, 2.38, 14.665], [2.692, 2.53, 16.453], [8.498, 6.955, 21.406], [1.398, 9.396, 21.955], [10.124, 8.328, 23.504], [6.624, 8.327, 23.5], [6.67, 8.222, 21.273], [10.125, 7.076, 25.089], [4.874, 5.924, 25.506], [5.222, 6.82, 21.752], [10.125, 3.079, 23.503], [8.157, 1.476, 17.988], [3.125, 7.07, 25.079], [3.124, 8.323, 23.496], [10.126, 1.822, 25.085], [6.626, 0.354, 23.693], [6.625, 1.82, 25.088], [4.543, 0.033, 20.067], [6.762, 6.659, 19.631], [8.376, 0.672, 25.511], [1.374, 9.737, 23.982], [3.125, 1.82, 25.089], [10.265, 2.818, 21.417], [3.086, 1.42, 19.584], [8.374, 8.367, 25.456], [3.1, 8.104, 21.409], [4.874, 8.365, 25.454], [8.376, 3.114, 25.458], [4.874, 4.482, 23.986], [6.625, 5.602, 23.695], [8.375, 4.489, 23.988], [0.194, 1.915, 19.424], [4.593, 0.033, 15.554], [7.112, 9.901, 16.366], [1.376, 8.366, 25.455], [4.876, 9.736, 23.982], [6.465, 0.859, 20.123], [6.079, 8.253, 18.062], [1.376, 5.925, 25.512], [5.125, 8.47, 19.854], [6.619, 3.075, 23.507], [0.186, 3.511, 17.201], [9.603, 10.014, 14.364], [2.427, 3.865, 19.545], [6.668, 5.955, 15.177], [1.426, 0.241, 17.501], [8.519, 1.783, 21.169], [0.906, 10.211, 15.52], [4.688, 1.648, 21.537], [6.06, 1.005, 16.778], [8.466, 4.811, 14.745], [4.472, 8.039, 16.311], [3.182, 6.393, 20.201], [2.241, 7.402, 17.759], [10.188, 9.711, 19.777], [7.549, 9.059, 19.211], [7.097, 3.077, 16.134], [8.168, 7.208, 14.046], [1.727, 2.227, 18.251], [5.683, 1.744, 13.0], [8.623, 8.529, 15.655], [8.852, 3.282, 16.716], [8.4, 5.433, 20.013], [1.92, 1.479, 14.182], [10.173, 4.392, 19.978], [2.436, 9.055, 14.936], [7.257, 7.218, 16.666], [4.779, 6.368, 18.082]]}, "structure_after_r2SCAN": {"cell_angstrom": [10.5, 10.5, 31.0], "elements": "O O Si O Si Si Si O O O O Si O O O O O O O Si O Si O Si O Si Si O O Si O Si O O O O O Si O O Si O Si Si O O Si O O O O Si Si O O O Si O Si O O O O O O O O Si O Si Si O Hf O O Hf O Hf O O Hf O Hf O O O O O Hf Hf O O Hf O O O O Hf O O Hf O O O O O O O Hf Hf O O O O Hf O Hf O Hf Hf O O Hf Hf Hf O O Hf O O Hf O Hf O O O O Hf O Hf O O O O O O In O O In O U O O O O O O O O U In In U U O O O O O", "tags": "01110001101101101001010101101101101111000100010111111011000110001001110122111111122221211221121121211211112212212122222112221121222221112211212111111111111111111111111111", "positions_angstrom": [[1.367, 3.552, 9.514], [1.196, 5.445, 11.381], [7.557, 6.114, 10.839], [2.818, 5.938, 15.904], [2.68, 0.043, 7.719], [1.785, 3.06, 8.018], [7.221, 2.867, 6.403], [6.361, 9.54, 11.953], [7.243, 1.447, 13.697], [1.906, 1.447, 7.951], [0.994, 0.169, 12.004], [4.748, 9.395, 12.3], [5.672, 4.278, 9.106], [4.175, 0.386, 12.338], [7.825, 7.688, 10.913], [3.459, 10.0, 9.065], [4.822, 5.533, 14.216], [0.466, 3.497, 7.092], [2.461, 7.602, 9.044], [3.225, 5.57, 14.38], [6.526, 1.433, 6.001], [3.648, 9.245, 15.018], [8.234, 2.994, 7.755], [7.628, 9.271, 10.975], [9.153, 5.465, 7.025], [3.137, 6.956, 17.096], [0.932, 1.665, 12.615], [6.089, 9.77, 7.235], [10.041, 8.895, 16.502], [8.798, 1.338, 13.936], [8.081, 5.749, 9.343], [0.15, 9.429, 11.367], [1.728, 2.818, 11.856], [5.876, 3.805, 6.616], [2.492, 4.134, 14.126], [0.599, 8.028, 12.064], [5.989, 5.79, 11.083], [1.994, 4.112, 10.894], [10.291, 7.312, 8.338], [7.688, 7.738, 7.813], [4.943, 3.433, 7.926], [8.075, 5.275, 17.794], [8.811, 6.591, 8.146], [9.366, 3.856, 6.873], [3.839, 0.305, 6.571], [3.927, 8.491, 11.209], [5.399, 0.698, 6.968], [3.576, 4.479, 10.81], [-0.052, 6.101, 13.627], [4.798, 2.506, 17.526], [9.226, 2.071, 15.345], [1.094, 6.565, 12.567], [8.85, 5.964, 13.551], [5.242, 8.067, 9.025], [8.415, 5.46, 12.068], [2.517, 6.587, 13.331], [3.756, 8.474, 9.597], [8.5, 3.417, 5.483], [6.584, 8.789, 8.403], [5.808, 3.214, 11.511], [0.921, 7.37, 21.345], [1.533, 9.385, 7.422], [3.312, 3.668, 7.716], [7.314, 9.8, 9.452], [9.856, 1.985, 12.86], [0.505, 9.265, 9.815], [5.182, 1.82, 8.158], [2.813, 2.694, 14.789], [-0.514, 7.348, 19.31], [5.214, 4.412, 10.671], [1.046, 8.33, 8.601], [9.063, 9.822, 11.503], [8.048, 10.183, 23.741], [4.55, 1.119, 25.268], [1.001, 2.167, 21.522], [9.89, 8.757, 21.182], [1.069, 4.734, 21.579], [4.782, 5.961, 20.074], [4.846, 10.452, 17.932], [4.48, 9.914, 21.642], [8.111, 0.711, 19.572], [9.795, 6.051, 23.459], [1.043, 4.932, 23.745], [2.798, 0.795, 23.456], [2.796, 6.042, 23.45], [8.038, 9.975, 21.528], [9.798, 0.8, 23.448], [2.216, 9.427, 19.442], [2.626, 3.171, 21.173], [6.298, 7.518, 24.841], [1.046, 1.117, 25.269], [4.425, 4.51, 21.492], [1.052, 5.997, 19.868], [1.043, 3.559, 25.219], [6.339, 4.479, 19.806], [8.204, 4.773, 21.586], [4.543, 3.561, 25.223], [0.603, 9.014, 18.256], [2.795, 3.517, 23.263], [4.598, 8.701, 13.792], [6.124, 2.987, 21.16], [8.045, 6.371, 25.275], [4.402, 2.499, 14.606], [2.381, 2.671, 16.361], [8.131, 7.404, 21.223], [1.061, 9.799, 21.704], [9.796, 8.774, 23.262], [6.297, 8.772, 23.258], [6.326, 8.633, 21.064], [9.797, 7.521, 24.847], [4.547, 6.369, 25.264], [5.012, 7.185, 21.578], [9.798, 3.524, 23.261], [7.76, 1.799, 17.804], [2.798, 7.516, 24.838], [2.797, 8.768, 23.254], [9.798, 2.267, 24.843], [6.299, 0.8, 23.451], [6.298, 2.265, 24.846], [4.249, 0.423, 19.853], [6.474, 7.07, 19.389], [8.048, 1.117, 25.269], [1.047, 10.182, 23.74], [2.797, 2.266, 24.847], [9.906, 3.253, 21.197], [2.662, 1.652, 19.393], [8.046, 8.813, 25.214], [2.744, 8.456, 21.158], [4.546, 8.81, 25.212], [8.049, 3.559, 25.216], [4.546, 4.928, 23.744], [6.298, 6.047, 23.453], [8.047, 4.934, 23.746], [-0.319, 2.128, 19.213], [4.147, 0.195, 15.47], [6.789, 10.246, 16.102], [1.049, 8.811, 25.213], [4.548, 10.182, 23.74], [6.125, 1.256, 19.953], [5.686, 8.554, 17.916], [1.049, 6.37, 25.27], [4.651, 8.754, 19.659], [6.292, 3.52, 23.265], [-0.09, 3.757, 17.028], [9.31, 10.291, 14.25], [2.02, 4.105, 19.26], [6.485, 6.024, 15.17], [1.007, 0.449, 17.305], [8.143, 2.231, 21.006], [0.634, 10.357, 15.313], [4.299, 2.03, 21.285], [5.688, 1.3, 16.539], [8.331, 4.96, 14.747], [3.888, 8.3, 16.402], [2.912, 6.595, 20.221], [1.737, 7.197, 17.893], [9.799, 9.943, 19.477], [7.11, 9.468, 19.068], [6.729, 3.479, 16.027], [7.989, 7.304, 13.965], [1.302, 2.42, 18.098], [5.414, 1.874, 12.89], [8.258, 8.798, 15.446], [8.517, 3.554, 16.631], [8.152, 5.886, 19.783], [1.696, 1.607, 14.116], [9.849, 4.708, 19.666], [2.093, 9.143, 14.691], [6.813, 7.575, 16.456], [4.42, 6.536, 17.999]]}, "run_times": ["melt and quench of 2 cells with the learned potential PET-MAD, 64 runs (170 atoms): 2,720 to 5,560 s each on 4 vCPUs (AMD EPYC, Intel Xeon).", "r²SCAN relaxation, 128 runs (170 atoms): 458 to 3,159 s each on 16 vCPUs (AMD EPYC, Intel Xeon).", "HSE06 single point, 4 runs (170 atoms): 828 to 1,350 s each on 16 vCPUs (AMD EPYC, Intel Xeon)."]}